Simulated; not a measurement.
{"formula": "TiRhGa3", "space_group": "Pm-3m", "property": "magnetic ground state among collinear orders", "method": {"name": "r²SCAN", "program": "dft", "known_error": "On metals with no moment on V to Ni or in an f shell in our tests, it told rightly whether a magnet has a net moment or is an antiferromagnet in 4 of 7, gave moments to 7 of 18 that have no magnetic order, and made weak magnets' moments several times too large. Its competing phases and elements may have used any of our builds. Put on one zero, their energies agreed within 0.13 meV per atom in nine of ten, but about one magnetic run in fifty ended in another state."}, "notes": ["The moments are spins alone, and a site's is that within a sphere whose radius is about 0.4 of its atom's shortest bond.", "r²SCAN can give a metal moments that are too large, or that the real one lacks, and can choose the wrong order."], "caution": "Some of these results are doubtful; see the notes after them.", "structure": {"cell": {"a": 6.106}, "sites": [["Ti", "3c", 0, 0.5, 0.5], ["Rh", "3d", 0.5, 0, 0], ["Ga", "1b", 0.5, 0.5, 0.5], ["Ga", "8g", 0.2231, 0.2231, 0.2231]], "relaxed_in": "r²SCAN", "starting_structure": "a calculated one from the Alexandria database"}, "values": {"magnetic_order": "antiferromagnetic", "kind_of_order_is_decided_in_this_method": true, "net_moment_μB_per_formula_unit": 0.0, "site_moments_μB": {"Ti": [0.75, -0.75], "Rh": [0.08, -0.08, 0.0]}, "list_of_orders": [{"order": "the ground state's order (spins opposed in 2/3 of the Ti–Ti pairs at 4.32 Å and 1/3 at 6.11 Å)", "energy_meV_per_magnetic_atom": -18.8}, {"order": "spins opposed in half of the Ti–Ti pairs at 4.32 Å and all at 6.11 Å", "energy_meV_per_magnetic_atom": -4.7}, {"order": "spins opposed in 2/3 of the Ti–Ti pairs at 4.32 Å and none at 6.11 Å (0.6 μB on Ti)", "energy_meV_per_magnetic_atom": -4.6}, {"order": "parallel spins (0.5 μB on Ti)", "energy_meV_per_magnetic_atom": 0}]}, "ground_state": {"method": "r²SCAN", "program": "dft", "energy_above_hull_meV_per_atom": 68}, "notes_on_the_results": {"notes": ["By their coarse meshes of k-points, the list's energies can be several meV off.", "Spins are opposed in 2/3 of the Ti–Ti pairs at 4.32 Å and in 1/3 at 6.11 Å.", "This is the lowest state found from five collinear starts. The list's distances and energies, per Ti, are from rougher runs with fewer k-points, on the structure relaxed from parallel spins. With the full k-points, and relaxed only where that promised a gain, this state lies 11.0 meV per Ti below parallel spins. Relaxing this order promised next to no gain, so its structure is the one to which the parallel start relaxed. The list leaves out the state without moments, which lies at +6.0."]}}